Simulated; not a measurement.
{"material": "amorphous Ba₀.₆Si₀.₄O₁.₄ on 4H-SiC", "family": "amorphous insulators on GaN and silicon carbide", "design": {"channel": "4H-SiC", "host": "Ba", "guest": "Si", "share": 0.4, "nitrogen": 0}, "what": "one cell of amorphous Ba₀.₆Si₀.₄O₁.₄", "formula": "Ba25O59Si17", "method": "Quenched from the melt with the learned potential PET-MAD, which also gave the vibrations, and relaxed with its cell in r²SCAN (our DFT code). The gap with vibrations is from one snapshot, so its difference from the gap at rest is noisy. A gap is at Γ. It passes over one filled level for every 20 anions, and up to as many empty ones that are spread over fewer than ten atoms. The optical permittivity is from r²SCAN in VASP.", "check_against_measurements": {"summary": "Barriers for holes were compared with 18 photoemission values from three groups, mostly of simple oxides on GaN. A change of insulator within one group's values was 0.63 eV off, against 1.03 eV for predicting no change, but among the metal oxides alone it was hardly better than predicting no change. Barriers for electrons failed the same check (1.6 eV off, no better than no change), and oxynitrides, the interface's own dipole and the other properties are unchecked.", "properties": {"barrier for holes": {"bar": "missed, with an error in a change of 0.63 eV, where 0.5 was allowed and predicting no change gives 1.03", "least_change_taken_as_resolved": "0.65 eV"}}, "failed": {"barrier for electrons": "an error in a change of 1.63 eV, against a bar of 0.50 and 1.60 for predicting no change"}}, "known_limit": "Against 12 measured cases on GaN and SiC, ten of this method's conduction edges were within about 0.8 eV, as often high as low. MgO's was about 3 eV too low, and that of an oxide of Al and Ti 1.5 eV too high. So a change in the barrier for electrons between insulators was no better than predicting none.", "caveats": ["By our own rule, a cell is partly crystallised if its cations' strongest Bragg peak is over half a perfect crystal's. Glassy ones have 0.15 to 0.4 of it, and some lie between.", "The hybrid's gaps of these glasses can miss those of real films by about 2 eV either way. Silica's is 9.9 eV against a measured 8.9 (Afanas'ev and Stesmans, 2000), and MgO's barriers on GaN are 2.3 eV for holes and 0.1 for electrons, against a measured 1.2 and 2.8 (Supardan and colleagues, 2019)."], "quench_ps": 13.8, "partly_crystallised": false, "density_g_cm3": 4.429, "optical_permittivity_zz": 2.899, "gap_ev": {"r2scan": 3.532, "hse06": 4.365, "dielectric_dependent_pbe0": 5.869, "dielectric_dependent_pbe0_with_vibrations": 5.762}, "cations": {"Ba": {"anions_around": 6.32, "median_bond_angstrom": 2.771}, "Si": {"anions_around": 4.0, "median_bond_angstrom": 1.629}}, "largest_force_left_ev_angstrom": 0.038, "structure_from_learned_potential": {"lattice_angstrom": [[12.268, 0.0, 0.0], [0.0, 12.268, 0.0], [0.0, 0.0, 12.268]], "sites_fractional": [["Ba", 0.9442, 0.2263, 0.617], ["Si", 0.6794, 0.1387, 0.2865], ["Ba", 0.3233, 0.6521, 0.3553], ["O", 0.2382, 0.4692, 0.8909], ["Si", 0.1299, 0.2269, 0.383], ["O", 0.4297, 0.2106, 0.6414], ["O", 0.9558, 0.5278, 0.5274], ["Ba", 0.0982, 0.6801, 0.8829], ["O", 0.7737, 0.6891, 0.7792], ["Si", 0.414, 0.477, 0.5345], ["O", 0.8092, 0.1732, 0.2626], ["Ba", 0.485, 0.1009, 0.8652], ["O", 0.7882, 0.5006, 0.8817], ["O", 0.4819, 0.3352, 0.2135], ["O", 0.1822, 0.6959, 0.5019], ["Ba", 0.3056, 0.4292, 0.1141], ["O", 0.4673, 0.231, 0.0276], ["Ba", 0.9427, 0.3823, 0.9713], ["Ba", 0.6163, 0.3807, 0.9687], ["Ba", 0.7011, 0.7634, 0.3217], ["Si", 0.2374, 0.9118, 0.8916], ["Si", 0.7867, 0.1813, 0.8659], ["O", 0.4046, 0.1346, 0.218], ["O", 0.2648, 0.7983, 0.9474], ["O", 0.1042, 0.3033, 0.488], ["O", 0.0062, 0.1915, 0.3312], ["O", 0.1994, 0.1196, 0.4145], ["Si", 0.8267, 0.4978, 0.5305], ["Ba", 0.2124, 0.1177, 0.1489], ["O", 0.5217, 0.4071, 0.5047], ["Si", 0.9541, 0.7835, 0.2332], ["Ba", 0.9421, 0.7385, 0.5436], ["Ba", 0.7884, 0.6676, 0.0197], ["O", 0.9403, 0.8779, 0.7036], ["Si", 0.5602, 0.6052, 0.1423], ["O", 0.0142, 0.5851, 0.0475], ["Ba", 0.6083, 0.0165, 0.5075], ["Ba", 0.2662, 0.0699, 0.6045], ["O", 0.5208, 0.6059, 0.2696], ["Ba", 0.3953, 0.5758, 0.8035], ["O", 0.7132, 0.8379, 0.5128], ["O", 0.6656, 0.5233, 0.126], ["Ba", 0.6586, 0.2885, 0.6254], ["O", 0.8463, 0.0613, 0.8841], ["O", 0.3256, 0.9316, 0.789], ["O", 0.1372, 0.8617, 0.6253], ["O", 0.8074, 0.3746, 0.4911], ["Si", 0.207, 0.3408, 0.8739], ["Ba", 0.7396, 0.9366, 0.7545], ["O", 0.3065, 0.2774, 0.8034], ["O", 0.7672, 0.2373, 0.9845], ["O", 0.6731, 0.1649, 0.799], ["Si", 0.0584, 0.928, 0.7125], ["Si", 0.8291, 0.568, 0.7745], ["Si", 0.4887, 0.2146, 0.1558], ["O", 0.6901, 0.008, 0.3059], ["O", 0.0735, 0.0566, 0.6894], ["Ba", 0.886, 0.0201, 0.4163], ["Ba", 0.628, 0.6798, 0.6162], ["O", 0.9248, 0.345, 0.1933], ["O", 0.1646, 0.5763, 0.2101], ["O", 0.1888, 0.2835, 0.9926], ["O", 0.611, 0.7281, 0.1186], ["O", 0.6162, 0.1662, 0.1717], ["O", 0.9528, 0.6439, 0.2454], ["O", 0.6128, 0.951, 0.9394], ["O", 0.0984, 0.3251, 0.8003], ["Ba", 0.0482, 0.1245, 0.9024], ["O", 0.4951, 0.9572, 0.6692], ["Ba", 0.0267, 0.4513, 0.339], ["Ba", 0.6539, 0.4225, 0.3249], ["O", 0.5025, 0.3705, 0.7791], ["Ba", 0.3931, 0.2618, 0.3937], ["O", 0.7592, 0.5879, 0.4592], ["Ba", 0.1275, 0.4774, 0.6406], ["O", 0.2196, 0.6732, 0.7128], ["O", 0.9611, 0.5712, 0.7668], ["O", 0.78, 0.508, 0.6596], ["Si", 0.4154, 0.8634, 0.7106], ["O", 0.3465, 0.4143, 0.6401], ["O", 0.2405, 0.0198, 0.9637], ["Si", 0.9305, 0.217, 0.2167], ["O", 0.3405, 0.8226, 0.6043], ["O", 0.1124, 0.9038, 0.8354], ["O", 0.8739, 0.2577, 0.8017], ["O", 0.9781, 0.1424, 0.1202], ["Si", 0.0608, 0.6361, 0.1582], ["O", 0.0686, 0.7731, 0.1588], ["O", 0.6225, 0.2031, 0.3849], ["Ba", 0.7585, 0.0164, 0.071], ["O", 0.8518, 0.8236, 0.1627], ["O", 0.7849, 0.097, 0.5721], ["Ba", 0.4768, 0.8175, 0.9932], ["O", 0.1902, 0.2944, 0.2853], ["O", 0.4655, 0.5771, 0.0513], ["O", 0.3269, 0.4693, 0.435], ["Si", 0.2222, 0.7553, 0.6104], ["O", 0.4371, 0.599, 0.5748], ["O", 0.4749, 0.7672, 0.7751], ["Si", 0.4014, 0.3157, 0.7158], ["O", 0.9543, 0.8333, 0.353]]}, "structure_after_r2scan": {"lattice_angstrom": [[12.14, 0.197, -0.196], [0.197, 12.531, 0.014], [-0.196, 0.014, 11.971]], "sites_fractional": [["Ba", 0.9548, 0.2453, 0.6134], ["Si", 0.6915, 0.1518, 0.2877], ["Ba", 0.3193, 0.6613, 0.3563], ["O", 0.2377, 0.4499, 0.8776], ["Si", 0.1439, 0.2179, 0.39], ["O", 0.4428, 0.2193, 0.6366], ["O", 0.9602, 0.5195, 0.5288], ["Ba", 0.0531, 0.7107, 0.8699], ["O", 0.7942, 0.6808, 0.7871], ["Si", 0.4116, 0.4836, 0.5378], ["O", 0.8203, 0.1844, 0.2677], ["Ba", 0.4812, 0.1021, 0.8644], ["O", 0.7801, 0.4919, 0.8833], ["O", 0.4769, 0.3364, 0.2145], ["O", 0.1672, 0.6998, 0.4955], ["Ba", 0.3069, 0.4295, 0.1061], ["O", 0.4544, 0.2247, 0.032], ["Ba", 0.9556, 0.3864, 0.9652], ["Ba", 0.623, 0.3658, 0.9771], ["Ba", 0.7008, 0.7538, 0.3183], ["Si", 0.2344, 0.9056, 0.8877], ["Si", 0.7922, 0.1829, 0.8708], ["O", 0.4262, 0.1322, 0.2353], ["O", 0.2542, 0.7868, 0.9324], ["O", 0.1385, 0.2838, 0.507], ["O", 0.0125, 0.1963, 0.3509], ["O", 0.2165, 0.1087, 0.4075], ["Si", 0.8291, 0.4962, 0.5286], ["Ba", 0.2302, 0.1169, 0.1544], ["O", 0.5233, 0.4174, 0.5084], ["Si", 0.95, 0.7843, 0.2287], ["Ba", 0.9415, 0.7303, 0.5331], ["Ba", 0.7786, 0.6592, 0.019], ["O", 0.9368, 0.8722, 0.6977], ["Si", 0.5492, 0.6044, 0.1375], ["O", 0.0139, 0.5944, 0.0402], ["Ba", 0.5879, 0.0135, 0.4852], ["Ba", 0.2592, 0.0943, 0.6171], ["O", 0.5098, 0.6061, 0.2666], ["Ba", 0.3809, 0.5887, 0.8159], ["O", 0.6928, 0.8331, 0.5071], ["O", 0.6574, 0.5229, 0.1265], ["Ba", 0.6636, 0.2806, 0.626], ["O", 0.8491, 0.0614, 0.8826], ["O", 0.32, 0.9296, 0.785], ["O", 0.1317, 0.8706, 0.6151], ["O", 0.8082, 0.3762, 0.489], ["Si", 0.2105, 0.3242, 0.8663], ["Ba", 0.735, 0.9484, 0.7454], ["O", 0.3123, 0.2645, 0.7943], ["O", 0.7946, 0.2373, 0.9936], ["O", 0.6674, 0.1757, 0.8193], ["Si", 0.0494, 0.9339, 0.7004], ["Si", 0.8328, 0.555, 0.7797], ["Si", 0.4916, 0.2162, 0.1618], ["O", 0.7027, 0.0228, 0.3023], ["O", 0.0505, 0.0586, 0.67], ["Ba", 0.8889, 0.0225, 0.4358], ["Ba", 0.626, 0.6782, 0.6208], ["O", 0.9467, 0.3417, 0.1929], ["O", 0.1672, 0.576, 0.2101], ["O", 0.1938, 0.2724, 0.9888], ["O", 0.5988, 0.724, 0.1152], ["O", 0.6269, 0.1835, 0.1678], ["O", 0.9541, 0.6475, 0.245], ["O", 0.6122, 0.9543, 0.9419], ["O", 0.1008, 0.3037, 0.7888], ["Ba", 0.0473, 0.1198, 0.9106], ["O", 0.477, 0.961, 0.6554], ["Ba", 0.0492, 0.4488, 0.3409], ["Ba", 0.6486, 0.4262, 0.3272], ["O", 0.5033, 0.371, 0.791], ["Ba", 0.3975, 0.2698, 0.4041], ["O", 0.7618, 0.5888, 0.4557], ["Ba", 0.1344, 0.4798, 0.6538], ["O", 0.1956, 0.6816, 0.7129], ["O", 0.9661, 0.5401, 0.7832], ["O", 0.7819, 0.5077, 0.6585], ["Si", 0.4094, 0.8643, 0.7028], ["O", 0.3488, 0.4174, 0.6421], ["O", 0.2496, 0.0022, 0.9733], ["Si", 0.944, 0.2174, 0.2244], ["O", 0.333, 0.8115, 0.6008], ["O", 0.107, 0.9203, 0.8293], ["O", 0.8688, 0.2548, 0.7938], ["O", 0.9951, 0.1342, 0.1363], ["Si", 0.0618, 0.6394, 0.1562], ["O", 0.0686, 0.7737, 0.1606], ["O", 0.6311, 0.2123, 0.3876], ["Ba", 0.7646, 0.017, 0.0752], ["O", 0.8476, 0.8196, 0.1478], ["O", 0.7614, 0.0858, 0.5788], ["Ba", 0.4722, 0.831, 0.9921], ["O", 0.1951, 0.2889, 0.2908], ["O", 0.4549, 0.5772, 0.0414], ["O", 0.321, 0.4781, 0.4349], ["Si", 0.2098, 0.7587, 0.6063], ["O", 0.4308, 0.6019, 0.583], ["O", 0.4792, 0.7743, 0.7726], ["Si", 0.408, 0.3185, 0.7167], ["O", 0.9415, 0.8371, 0.3492]]}, "run_times": ["r²SCAN and HSE06 on the channel's crystal in our DFT code (8 atoms): 8 s on 16 vCPUs (Intel Xeon).", "melt, quench and vibrations of the glass with PET-MAD, 6 runs (101 atoms): 2,441 to 2,555 s each on 4 vCPUs (AMD EPYC).", "r²SCAN relaxation of the glass in our DFT code, 6 runs (101 atoms): 226 to 687 s each on 16 vCPUs (AMD EPYC, Intel Xeon).", "levels of the glass in our DFT code, once with HSE06 and twice with dielectric-dependent PBE0, 6 runs (101 atoms): 217 to 261 s each on 16 vCPUs (AMD EPYC).", "melt and quench of the insulator on the channel with PET-MAD, 10 runs (276 atoms): 920 to 2,690 s each on 16 vCPUs (AMD EPYC, Intel Xeon).", "r²SCAN relaxation of the stack in our DFT code, 10 runs (372 atoms): 213 to 1,163 s each on 16 vCPUs (AMD EPYC, Intel Xeon)."]}